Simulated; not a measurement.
{"formula": "CoMnRuO6", "space_group": "P4_2nm", "property": "Mössbauer parameters", "of": {"nucleus": "99Ru"}, "method": {"name": "r²SCAN", "program": "dft", "known_error": "In our tests its isomer shifts missed 11 measured ones by 0.06 mm/s on average, of a range of 1.9."}, "notes": ["The parameters are for atoms at rest. Velocities are for the γ ray of 89.4 keV. They are calculated without the U, on the structure and in the magnetic order that r²SCAN+U gave. The coupling is eQVzz, for the excited level's tabulated quadrupole moment Q of +231 mb (Stone, IAEA, INDC(NDS)-0833, 2021).", "The hyperfine field rests on the calculated magnetic order, leaves out its orbital and dipolar parts, which can be as large, and isn't given as a value. In our tests on two oxides, with parallel spins, it was 0.9 and 2.9 times the measured one.", "The isomer shift is against Ru metal, from the density at the nucleus by a straight line that is fitted to the measured shifts of 11 sites. Four of those are complex ions, which we calculated in salts of our own choice. We haven't compared this nucleus's calculated couplings with measured ones.", "The gradients are those of the magnetic state, whose order, uneven filling of the orbitals or slight distortion can give a site a gradient or an asymmetry that the structure's symmetry forbids.", "The gradient at Ru depends on how its open d shell is filled, which spin–orbit coupling, left out here, can change. In our tests on four salts of Fe with nearly degenerate d orbitals, the splittings were mostly 1.6 to 3 times too large.", "Where the asymmetry is near 1, the signs and Vzz's axis say little.", "The remaining notes are on the crystal's structure and ground state.", "r²SCAN+U can choose the wrong magnetic order, or give one to a crystal that really has none."], "caution": "The crystal's structure or ground state is in some doubt; see the notes after the results.", "values": {"sites": {"Ru": {"isomer_shift_mm_per_s": 0.02, "quadrupole_coupling_mm_per_s": 1.36, "Vzz_1e21_V_per_m2": 17.6, "asymmetry": 0.93, "Vzz_axis": "at right angles to c (towards a neighbouring O)", "contact_hyperfine_field_T": null}}}, "structure": {"cell": {"a": 4.399, "c": 8.8}, "sites": [["Co", "2a", 0, 0, 0], ["Mn", "2a", 0, 0, 0.3343], ["Ru", "2a", 0, 0, 0.6661], ["O", "4c", 0.1942, 0.1942, 0.1665], ["O", "4c", 0.1961, 0.1961, 0.8364], ["O", "4c", 0.1977, 0.1977, 0.496]], "relaxed_in": "r²SCAN+U (U = 2.3 eV on Co and 1.7 eV on Mn)", "starting_structure": "a calculated one from the Alexandria database"}, "ground_state": {"method": "r²SCAN+U", "program": "dft", "energy_above_hull_meV_per_atom": 25, "magnetic_order": "ferrimagnetic"}, "notes_on_the_results": {"notes": ["At Ru the calculation gives a contact hyperfine field of +23.0 T, counted as positive along the crystal's net spin moment.", "By Löwdin's projections, Ru's d orbitals hold 6.12 electrons, and dxy + dx²−y² − (dxz + dyz)/2 − dz² is +0.54, with z along the axis of Vzz. These counts move charge from anions to cations, so they compare only between sites with like neighbours, and to about 0.03 electron. A positive imbalance makes Vzz more positive, but uneven p orbitals, which aren't counted, often outweigh it.", "The remaining notes are on the crystal's structure and ground state.", "The electrons with a U may settle in several states, and this is the lowest that a search found in this cell.", "The crystal comes out as a metal with its U, which suits insulators: a U favours moments, and an order of charges or orbitals that would open a gap can be missed.", "The ground state leaves out spin–orbit coupling, which is strong on Ru, and can change or remove the moments, and with them the order and any gap."]}, "run_times": {"this_property": ["r²SCAN single point (18 atoms, 64 k-points, spin-polarised): 37 s on 4 vCPUs (AMD EPYC).", "r²SCAN single point, 2 runs (18 atoms, 512 k-points, spin-polarised): 50 to 59 s each on 16 vCPUs (AMD EPYC).", "r²SCAN single point with electric field gradients, 2 runs (18 atoms, spin-polarised): 53 s (512 k-points) and 72 s (1,000 k-points) on 16 vCPUs (AMD EPYC).", "Together these used 65 vCPU-minutes."]}}